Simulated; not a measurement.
{"defect": "a vacancy of O", "passivant": "2 F", "place": "2.9 Å into the amorphous In₃GaZn₂O₈ from interface 1, amorphous In₃GaZn₂O₈ under amorphous HfO₂", "stack": "amorphous HfO₂ on amorphous In₃GaZn₂O₈", "series": ["the passivants of one O vacancy (at O227, a vacancy of O) in a stack of amorphous HfO₂ on amorphous In₃GaZn₂O₈, by the passivant", "2 F at the O vacancy of amorphous In₃GaZn₂O₈ in a stack of amorphous HfO₂ on amorphous In₃GaZn₂O₈, by its depth at interface 1, amorphous In₃GaZn₂O₈ under amorphous HfO₂", "2 F, at the vacancy that O227 leaves in a stack of amorphous HfO₂ on amorphous InGa₃Zn₂O₈, and in stacks made from the same glass, by the channel's share of In among In and Ga"], "model": "The clean cell has 260 atoms and is 11.0 × 11.0 Å in the plane. It repeats 14 Å of amorphous In₃GaZn₂O₈ and 12 Å of amorphous HfO₂, with no vacuum. The periodic stack has 14 Å of amorphous In₃GaZn₂O₈ and 12 Å of amorphous HfO₂, with two abrupt interfaces and no hydrogen. Both glasses were melted and quenched together, with walls to keep their cations from mixing, on the learned potential NEP89, and then annealed on the learned potential PET-MAD, while a restraint kept the layers from polarising along the normal. This one was chosen from 8 that r²SCAN relaxed, by their energies, gaps, built-in fields and odd coordinations. It was quenched as InGaZnO₄, and In then replaced half of the Ga, evenly in depth and on the sites with more neighbours. r²SCAN aged it by keeping whichever of 812 local disturbances lowered it, and relaxed its atoms and its period at a fixed area. The glass rearranged on that replacement, with atoms moving by up to 2.3 Å, so a site may have other neighbours than in the InGaZnO₄ stack. The disorder of so small a cell leaves a built-in field of about 0.4 V/nm in the amorphous In₃GaZn₂O₈, in r²SCAN. It is one model of many possible local structures.", "method": "Plane-wave PAW DFT in our DFT code, with waves that fade out about a cutoff of 510 eV and end at 561, the one k-point (¼, ¼, ¼) and 0.01 eV of Gaussian smearing. The meta-GGA r²SCAN and the screened hybrid HSE06 each relaxed all the atoms, at a fixed lattice. The learned potential PET-MAD, which knows no charge, relaxed 54 starts of the bare defect and 58 with the passivant, and proposed their forms. Rough neutral single points, and then the relaxed states' orbitals, suggested which charges could be stable with the Fermi level between about -0.3 and 3.9 eV on HSE06's scale below. No charge past ±4 was tried, nor past ±2 in a cell that differs from the clean one only by an O atom or an added H. r²SCAN relaxed the likeliest forms, and any that were built by rule, with the charge +2, +1 or 0 when bare and 0 with the passivant. In each charge that the bare defect or the passivated one held, it also relaxed any new form among the lowest two that another learned potential found from those forms and 32 or more distortions. For the bare and the passivated defect that search had two rounds, whose starts and forms are counted together, repeats included. The second had more and other distortions, and handed up to twice as many forms to r²SCAN. HSE06 relaxed the lowest of them, and further starts. Each charge's lowest state was then solved again with a free spin and a search for lower electronic states. A charge counts only if it stays at the defect, and its periodic images are removed by this study's own solution of Komsa and Pasquarello's model for layered dielectrics. The single points are only of the charges that HSE06 holds. So small a cell can't show a shallow level. A layer's band edges are calculated apart, in the same functional on a k-mesh, and lined up by the potential at its inner atoms. They are the bulk material's, and lack a thin layer's confinement, though a monolayer's are those of the lone sheet. A crystal's have r²SCAN's shift from spin–orbit coupling, which nothing else has, and a glass's lie in the tails of its bands. No energy has vibrations or temperature.", "known_errors": "Against 10 measured activation energies of H₂'s reaction with dangling bonds and of the H's loss, with zero-point terms, HSE06 was 0.35 eV off on average (16% of their size). That missed our marks, but beat predicting no change between like cases. The others' mean misses were: HISS 0.36 eV (17%), r²SCAN 0.39 eV (18%). At the Si and Ge of a channel, its barriers counted from H₂ in the gas were on average 0.33 eV too low (21%), and its energies to free an H atom 0.48 eV too high (18%). Some of the measured barriers count from H₂ dissolved in the oxide, which could move that first error by 0.1 eV (6%) either way. Those are all in Si, SiGe, SiC or SiO₂, and no other material's, passivant's or step's energy was checked. r²SCAN's anharmonic X–H stretches were on average 2.6% from 12 measured ones, some of them on free surfaces. That failed our check, as it did no better between like cases than predicting no change. Against 10 measured levels of dangling bonds at Si and SiC under SiO₂, HSE06 was 0.58 eV off on average (28% of the gap). That failed our check, as it did no better between like cases than predicting no change. On Si its +1/0 levels were on average 0.31 eV too low (28%), and its 0/−1 levels 0.13 eV too high (12%). On SiC those of a C adatom over a second-layer C, which may not be the measured centre, were 2.01 eV too high (62%). Against 46 measured levels of main-group defects in bulk crystals, placed in the middle of such stacks' channels, HSE06 gave a value for 43, and was 0.13 eV off on average (7% of the gap). That missed our marks, but beat predicting no change between like cases. Against 24 measured levels of transition metals placed likewise, HSE06 was 0.18 eV off on average (13% of the gap). That passed our check. Against 9 measured levels in insulators, which are less surely assigned, HSE06 gave a value for 7, and was 0.54 eV off on average (8% of the insulator's calculated gap), mostly too low. That missed our marks, but beat predicting no change between like cases. Against 36 measured valence offsets at insulators, HSE06 was 0.73 eV off on average (36% of their size), mostly too low. That missed our marks, but beat predicting no change between like cases. HSE06's isotropic hyperfine couplings were a median of 22% from 9 measured ones. That missed our marks, but beat predicting no change between like cases. A 4×4 k-mesh moved r²SCAN's formation energies of seven defects by up to 0.03 eV (about 1%) in a stack on Si that is 12 Å wide, and a Si vacancy's by 0.18 eV (about 5%) in one of 11 Å. The search for forms had one round unless the method says two, and it can miss a lower one, above all in a glass. After one round, a harder search put some charge over 0.1 eV lower in r²SCAN in 18 of 70 random defects, by 0.55 eV on average (19% of those formation energies) and up to 1.3. After two, a third round did so in 8 of 50 others, by 0.47 eV on average (23% of those formation energies) and up to 1.0. A state with fewer than two unpaired electrons had our DFT code's light search for lower electronic states, and its standard one lowered none of 180 such states. In 139 defects, VASP's r²SCAN levels on the same structures differed by 0.02 eV on average (0.8% of the first layer's HSE06 gap). In 73 cases drawn at random, a wider search from another seed found a passivated form over 0.1 eV lower in r²SCAN for 21, by up to 3.44 eV (74% of its binding energy). In 69 cases, VASP's r²SCAN binding energy on the same structures differed by 0.03 eV on average (0.5%).", "notes": ["The lone interstitial: In HSE06's charge −1 it brings the new bonds In5–O260, In6–F261, In25–F261, In27–O240, In36–O222, Zn49–O99 and Hf144–O195. Charge +1 is lower in part of the gap, with holes in a new bond between two of the stack's anions beside the F. At the valence edge only the ion is used, since such a glass can trap holes in that way by itself.", "Bare: In HSE06's charge +2 the stack has rebonded well beyond the defect, and an atom over 5 Å away has moved by over 1 Å. Its energy and levels include that rearrangement.", "Bare: No vacancy was annealed. An ionic glass can close up around an ionised one, so charge +2 may reach lower forms, which would raise its levels. In two bulk cells of amorphous IGZO, anneals gained 0.5 to 0.9 eV, though much of that may have been the glass's own ageing.", "Bare: A level within about 1 eV of an edge of amorphous In₃GaZn₂O₈ may be that of a carrier which the glass traps by itself, beside the defect.", "Bare: At a level outside the gap of amorphous In₃GaZn₂O₈, one of the two charges would in time give its carrier to those bands. It stays at the defect here, since this thin cell's gap is wider or its own atoms hold it.", "With the passivant: No other charge was run, as no form had an orbital at the defect that could take one in that range. This cell can't show a shallow level.", "With the passivant: In charge 0 it lies 1.6 Å into the amorphous In₃GaZn₂O₈ from interface 1, amorphous In₃GaZn₂O₈ under amorphous HfO₂.", "Bare: In a separate study, in a cell of twice the area, charge +1 didn't stay at the defect or gave no result, so it may be bound only by the small cell.", "Bare: In HSE06's charge +2 the atoms that have moved or rebonded reach nearly or right across the cell, so that form may need its own periodic images. "], "conventions": "Edges, levels and orbitals count from each functional's own valence edge of amorphous In₃GaZn₂O₈, where that layer comes nearest to the bare defect, though a lone interstitial inside that layer counts from the edge at its own place. A built-in field makes that edge vary with depth, which moves any energy that changes the charge. A binding energy is what it takes to remove the passivant, and a reaction energy is negative where passivation gives energy off. An energy at an edge or at mid-gap has the Fermi level there in amorphous In₃GaZn₂O₈, and each defect in its lowest held charge. Atoms keep their numbers in the clean stack, added ones follow those, and z runs across the layers. Each near atom is at its periodic image nearest the defect, so a bond may cross the cell's edge. An IAO charge is an atom's charge in our DFT code's intrinsic atomic orbitals.", "band_edges_eV": {"HSE06": {"amorphous In₃GaZn₂O₈": {"valence": 0.0, "conduction": 2.26}, "amorphous HfO₂": {"valence": -0.3, "conduction": 5.26}}, "HISS": {"amorphous In₃GaZn₂O₈": {"valence": 0.0, "conduction": 3.19}, "amorphous HfO₂": {"valence": -0.34, "conduction": 6.02}}, "TASK": {"amorphous In₃GaZn₂O₈": {"valence": 0.0, "conduction": 2.07}, "amorphous HfO₂": {"valence": -0.47, "conduction": 4.85}}, "r²SCAN": {"amorphous In₃GaZn₂O₈": {"valence": 0.0, "conduction": 1.18}, "amorphous HfO₂": {"valence": -0.39, "conduction": 4.05}}}, "binding_energy_eV": {"against 2 free F atoms": {"with both in charge 0": {"HSE06": 9.44, "HISS": 9.93, "r²SCAN": 10.13}, "at the valence edge": {"HSE06": 4.23, "HISS": 3.65, "r²SCAN": 6.64}, "at mid-gap": {"HSE06": 6.49, "HISS": 6.84, "r²SCAN": 7.82}, "at the conduction edge": {"HSE06": 8.75, "HISS": 9.93, "r²SCAN": 9.0}}, "against 2 separate atoms of interstitial F, as found at one place 5.4 Å into the amorphous In₃GaZn₂O₈": {"at the valence edge, with that as the fluoride ion": {"HSE06": 3.18, "r²SCAN": 2.99}, "at mid-gap, with that as the fluoride ion": {"HSE06": 3.18, "r²SCAN": 2.99}, "at the conduction edge, with that as the fluoride ion": {"HSE06": 3.18, "r²SCAN": 2.99}, "at mid-gap, with that in its lowest charge, which in HSE06 is +1": {"HSE06": 2.13, "r²SCAN": 2.99}}}, "reaction_energy_at_mid-gap_eV": {"exchanging atoms with F₂ molecules": {"HSE06": -4.94, "HISS": -5.54, "r²SCAN": -6.11}, "from 2 HF, giving off H₂": {"HSE06": 0.87, "HISS": 0.54, "r²SCAN": -0.47}}, "effect on the gap of amorphous In₃GaZn₂O₈": {"bare, it has the charge +2 across the gap, as a fixed charge or an ionised donor; with the passivant, it is neutral across the gap": ["HSE06", "r²SCAN"], "bare, it has a deep level in the gap; with the passivant, it is neutral across the gap": ["HISS"]}, "lowest_held_charges_as_the_Fermi_level_rises_through_that_gap": {"bare": {"HSE06": ["+2"], "HISS": ["+2", "0"], "TASK": ["+2", "0"], "r²SCAN": ["+2"]}, "passivated": {"HSE06": ["0"], "HISS": ["0"], "r²SCAN": ["0"]}}, "charge_transition_levels_eV": {"bare": {"+2/+1, which are never the lowest together in HSE06": {"HSE06": 2.88, "HISS": 3.35, "TASK": 2.46}, "+2/0": {"HSE06": 2.6, "HISS": 3.14, "TASK": 2.02, "r²SCAN": 1.75}, "+1/0, which are never the lowest together in HSE06": {"HSE06": 2.33, "HISS": 2.92, "TASK": 1.59}}, "passivated": "No deep level was found."}, "agreement_of_the_functionals": {"spread_of_the_binding_energy_at_mid-gap": "1.33 eV, or 20% of HSE06's binding energy", "all_give_the_reaction_with_the_elements_one_sign": true, "all_give_one_effect_on_the_gap": false}, "bare_at_mid-gap_in_HSE06": [{"charge": "+2", "net_spin_moment_mu_B": 0, "atoms": [{"atom": "Ga12", "bonds_angstrom": {"O212": 1.877, "O196": 1.888, "O112": 1.921, "O95": 1.995, "O218": 2.017}, "iao_charge": 1.06, "iao_charge_in_the_clean_stack": 1.05}, {"atom": "Ga20", "bonds_angstrom": {"O83": 1.875, "O197": 1.884, "O112": 1.96, "O82": 1.966, "O218": 1.995}, "iao_charge": 1.04, "iao_charge_in_the_clean_stack": 1.03}, {"atom": "In21", "bonds_angstrom": {"O85": 2.047, "O109": 2.14, "O237": 2.152, "O82": 2.24, "O213": 2.261}, "iao_charge": 1.16, "iao_charge_in_the_clean_stack": 1.2}, {"atom": "In26", "bonds_angstrom": {"O95": 2.046, "O251": 2.048, "O105": 2.113, "O211": 2.375, "O112": 2.379, "O191": 2.41}, "iao_charge": 1.23, "iao_charge_in_the_clean_stack": 1.19}, {"atom": "In9", "bonds_angstrom": {"O132": 2.078, "O260": 2.116, "O65": 2.131, "O121": 2.188, "O83": 2.263, "O250": 2.28}, "iao_charge": 1.17, "iao_charge_in_the_clean_stack": 1.18}, {"atom": "O218", "bonds_angstrom": {"Ga20": 1.995, "Ga12": 2.017, "Zn42": 2.067, "In15": 2.285}, "bond_angles_degrees": [96.0, 96.5, 104.0, 110.7, 117.0, 127.7], "iao_charge": -0.89, "iao_charge_in_the_clean_stack": -0.91}, {"atom": "In34", "bonds_angstrom": {"O188": 2.004, "O114": 2.149, "O115": 2.181, "O196": 2.182, "O95": 2.44}, "iao_charge": 1.21, "iao_charge_in_the_clean_stack": 1.19}, {"atom": "O209", "bonds_angstrom": {"Zn59": 1.866, "In33": 2.037, "In29": 2.181}, "bond_angles_degrees": [98.1, 99.3, 136.7], "iao_charge": -0.98, "iao_charge_in_the_clean_stack": -0.98}], "distances_across_the_defect_angstrom": {"Ga12–Ga20": 2.99, "Ga12–In26": 3.23, "Ga20–In21": 3.72, "Ga20–In26": 3.85, "Ga12–In21": 4.43, "In21–In26": 4.45}, "new_bonds_angstrom": {"Ga12–O218": 2.02, "In15–O250": 2.36, "In21–O109": 2.14, "In26–O112": 2.38, "In29–O209": 2.18}, "broken_bonds_angstrom": {"In9–O218": 3.58, "In34–O209": 2.92, "Zn42–O112": 3.59, "Zn47–O188": 3.18, "O109–Hf147": 3.38, "Hf170–O229": 2.97}, "largest_move_of_a_host_atom_angstrom": {"within 5 Å": 1.29, "beyond": 1.07}, "included_correction_for_periodic_images_eV": 0.17}], "passivated_in_HSE06": [{"charge": "0", "net_spin_moment_mu_B": 0, "atoms": [{"atom": "F261", "bonds_angstrom": {"Ga12": 2.166, "In21": 2.189, "In26": 2.304}, "bond_angles_degrees": [90.7, 109.1, 138.6], "iao_charge": -0.49}, {"atom": "F262", "bonds_angstrom": {"In21": 2.042, "Zn60": 2.085}, "bond_angles_degrees": [103.3], "iao_charge": -0.64}, {"atom": "Ga12", "bonds_angstrom": {"O212": 1.85, "O95": 1.887, "O196": 1.888, "O112": 1.899, "F261": 2.166}, "iao_charge": 1.08, "iao_charge_in_the_clean_stack": 1.05}, {"atom": "Ga20", "bonds_angstrom": {"O83": 1.898, "O197": 1.952, "O82": 1.975, "O218": 1.992, "O112": 2.014}, "iao_charge": 1.04, "iao_charge_in_the_clean_stack": 1.03}, {"atom": "In21", "bonds_angstrom": {"F262": 2.042, "O85": 2.046, "O213": 2.175, "F261": 2.189, "O237": 2.191, "O82": 2.195}, "iao_charge": 1.24, "iao_charge_in_the_clean_stack": 1.2}, {"atom": "In26", "bonds_angstrom": {"O95": 2.044, "O251": 2.045, "O105": 2.157, "O191": 2.18, "F261": 2.304, "O211": 2.41}, "iao_charge": 1.21, "iao_charge_in_the_clean_stack": 1.19}], "distances_across_the_defect_angstrom": {"Ga12–In26": 3.18, "Ga12–Ga20": 3.26, "Ga20–In21": 3.41, "In21–In26": 3.66, "Ga12–In21": 4.07, "Ga20–In26": 4.25}, "new_bonds_angstrom": {"Ga12–F261": 2.17, "In21–F261": 2.19, "In21–F262": 2.04, "In26–F261": 2.3, "Zn60–F262": 2.09}, "largest_move_of_a_host_atom_angstrom": {"within 5 Å": 0.32, "beyond": 0.16}, "included_correction_for_periodic_images_eV": -0.01, "near_atoms_angstrom": {"In21": [-0.14, 0.55, 0.64], "F261": [-0.2, -0.63, -1.2], "O237": [1.44, -0.91, 1.07], "O82": [1.49, 1.33, -0.61], "O85": [-1.58, -0.75, 1.27], "O213": [-1.3, 2.37, 0.37], "F262": [0.31, 1.24, 2.51], "Ga20": [1.34, 0.59, -2.44], "O251": [-2.64, 0.74, -1.51], "In26": [-2.38, -1.29, -1.59], "Ga12": [0.53, -2.53, -1.93], "O197": [-0.21, 1.68, -2.91], "Zn57": [-1.01, -1.54, 2.9], "O212": [1.57, -3.13, -0.52], "O95": [-1.24, -2.99, -1.48], "O112": [1.04, -1.24, -3.23], "O218": [3.08, -0.27, -1.98], "Zn60": [0.58, 3.29, 2.22], "O191": [-3.94, -1.56, -0.09], "O211": [-1.76, -0.75, -3.86], "O72": [-1.24, 3.5, 2.68], "O109": [2.41, 2.8, 2.85], "O83": [2.26, 1.51, -3.82], "O190": [1.57, 0.02, 4.78], "O196": [0.75, -4.15, -2.89], "O105": [-4.05, -1.9, -2.81], "O255": [0.19, 2.48, 5.01]}}], "higher_forms_with_the_passivant": {"charge 0": {"r²SCAN": [{"eV_higher": 0.35, "net_spin_moment_mu_B": 0, "new_bonds_angstrom": {"Ga12–F261": 2.12, "In21–F261": 2.18, "In26–O85": 2.43, "In26–F261": 2.38, "Hf144–O195": 2.44, "Hf146–F262": 2.44, "Hf161–F262": 2.27}, "broken_bonds_angstrom": {"In5–O195": 3.3, "In26–O211": 2.72}}, {"eV_higher": 0.64, "net_spin_moment_mu_B": 0, "new_bonds_angstrom": {"In21–O109": 2.29, "In26–F261": 2.24, "Zn51–F262": 2.08, "Zn57–F262": 2.1, "Hf144–F262": 2.26}, "broken_bonds_angstrom": {"O109–Hf147": 3.5, "O117–Hf178": 3.12}}, {"eV_higher": 0.79, "net_spin_moment_mu_B": 0, "new_bonds_angstrom": {"In21–F261": 2.16, "In26–F261": 2.35, "In26–F262": 2.3, "Zn51–F262": 2.06}, "broken_bonds_angstrom": {"Zn51–O95": 2.36}}, {"eV_higher": 1.32, "net_spin_moment_mu_B": 0, "new_bonds_angstrom": {"In2–F262": 2.21, "Ga12–F261": 2.09, "Ga12–F262": 1.96, "In15–F262": 2.37, "In21–F261": 2.14, "In26–F261": 2.25, "Zn51–O212": 2.06, "Zn57–O113": 2.18}, "broken_bonds_angstrom": {"In2–O212": 3.05}}]}}, "run_times": ["r²SCAN relaxation in our DFT code, 48 runs (259 to 261 atoms): 135 to 1,061 s each on 16 vCPUs (AMD EPYC, AMD EPYC 9755, Intel Xeon, Intel Xeon 6975P-C, Intel Xeon Platinum 8488C).", "search of the defect's forms with the learned potential PET-MAD, 6 runs (259 to 261 atoms): 294 to 1,194 s each on 16 vCPUs (AMD EPYC, Intel Xeon).", "r²SCAN single point with a search for lower states in our DFT code, 10 runs (259 to 261 atoms): 171 to 627 s each on 32 vCPUs (AMD EPYC, Intel Xeon).", "r²SCAN rough single points on the proposed forms in our DFT code, 15 runs (259 to 261 atoms): 128 to 416 s each on 16 vCPUs (AMD EPYC, Intel Xeon).", "relaxations with a learned potential, and not DFT, 12 runs (259 to 261 atoms): 8 to 18 s each on one shared H100.", "HSE06 relaxation in our DFT code, 4 runs (259 to 261 atoms): 33 to 39 s each on one H200.", "HSE06 single point with a search for lower states in our DFT code (260 atoms): 1,199 s on 32 vCPUs (AMD EPYC).", "HSE06 relaxation in our DFT code, 5 runs (259 to 261 atoms): 24 to 52 s each on one H100.", "HSE06 single point with a search for lower states in our DFT code, 2 runs (259 to 261 atoms): 60 to 63 s each on one H200.", "HSE06 single point with a search for lower states in our DFT code, 5 runs (259 to 261 atoms): 63 to 82 s each on one H100.", "HISS single point with a search for lower states in our DFT code, 3 runs (259 atoms): 78 to 100 s each on one H200.", "HISS single point with a search for lower states in our DFT code (260 atoms): 1,479 s on 32 vCPUs (AMD EPYC).", "TASK single point with a search for lower states in our DFT code, 4 runs (259 to 260 atoms): 177 to 340 s each on 32 vCPUs (AMD EPYC).", "r²SCAN relaxation in our DFT code, 5 runs (261 atoms): 16 to 25 s each on one H100.", "HISS single point with a search for lower states in our DFT code (261 atoms): 83 s on one H100.", "HSE06 relaxation in our DFT code (261 atoms): 315 s on 32 vCPUs (AMD EPYC)."]}